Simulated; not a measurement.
{"step": "BO* → B* + O*", "face": "IrAl(110)", "about": "Part of a survey of atoms and small clusters of C, B, Si and P, some with N or O, which a precursor or co-reactant might leave in the thermal atomic layer deposition of IrAl on itself. The slab was cut from the crystal at rev-vdW-DF2's lattice (a = 3.006 Å), and is 6.5 Å thick, with its lowest 50% of atoms held and Al and Ir outermost. In rev-vdW-DF2 it had the lowest surface energy, by only 1 to 3%, of 8 endings of 5 low-index faces that aren't polar, each in its smallest cell, at chemical potentials midway between those of the film's equilibria with its two neighbouring solids. In rev-vdW-DF2's tests of this slab with Cl, CO and an adatom, a finer k-mesh than the energies' moved an energy of adsorption by up to 0.04 eV (2.2%), a wider cell (where the site was the same) by 0.02 eV (1.0%), and more held layers by 0.08 eV (4.1%), where the percentages are of those energies' mean size.", "method": "Plane-wave PAW DFT in our DFT code. rev-vdW-DF2 made the structures and vibrations, from starts that learned potentials proposed, and r²SCAN+rVV10, optB88-vdW and RPBE are single points on those structures. optB88-vdW is close kin to rev-vdW-DF2, so their agreement shows little, and RPBE has no dispersion, so it binds large fragments too weakly. A star marks what is adsorbed. Each fragment is alone in its cell on a clean face, where a film that grows is crowded and rough. Energies are electronic, with no zero-point energy unless they say so. The slab is Al32Ir32, with its lowest 32 atoms held, in a cell of 1.02 nm² by 22.5 Å, with a dipole correction. Its k-mesh is 2×2 shifted for structures and 3×3 for energies, which are extrapolated from a Gaussian smearing of 0.2 eV. Each energy had a search for lower electronic states. rev-vdW-DF2's also tested for a magnet, and the other methods have spin only where it found one. Wavenumbers are with the slab held still, so by the reduced mass the stretch of a bond to one of its atoms is too low, by up to about half where that atom is much the lighter. Reactants and products are each at their lowest found, and apart, from runs that aren't among those timed here. Atoms count as bonded within 1.22 times the sum of their covalent radii plus 0.1 Å, and hollows of different stacking aren't told apart.", "search": "The learned potential PET-MAD began 18 scans and 40 guesses with the bonds half made, and refined the lowest, which it also tried at 24 other places. Another learned potential climbed from 32 copies of the lowest tops. DFT tried 1 of the lowest paths, and a lower one may exist. Moves between sites and conformers are taken to be faster than the step. One calculator jumped between all these structures, which is the likely cause of any warning on its trajectory's energy.", "known_errors": ["Against 15 barriers of small molecules on Ru, Rh, Ir and NiAl, derived from measurements (three are those of functionals that match molecular beams, one of them RPBE), the mean absolute error was 0.41 eV (46% of the mean size) in rev-vdW-DF2, 0.50 (55%) in r²SCAN+rVV10, 0.35 (39%) in optB88-vdW and 0.16 (18%) in RPBE. On average rev-vdW-DF2 put the 7 from the gas 0.56 eV (77%) too low, the 5 splittings on the surface 0.29 eV (31%) too low and the 3 recombinations 0.28 eV (22%) too high. In rev-vdW-DF2, 29 differences between them of over 0.2 eV (0.87 on average) were 58% off, and 86% had the right sign. So rev-vdW-DF2 missed our pass mark (0.2 eV and 25%, with differences under 50% off and 85% right in sign). RPBE met it. Trends between faces are barely tested. No measured case had a halogen, a precursor or a large ligand, or was on Mo or a silicide.", "No measured case had B, Si, P, a bare cluster or a C–C scission, and the error in an energy of formation grows with each atom.", "A random 162 steps were searched again on PET-MAD alone, about three times as hard and from another seed. In rev-vdW-DF2 its top was over 0.1 eV lower (about 14% of a typical barrier) in 24, and that much higher in 11. Only 10 of the lower ones were converged saddles that lead to the products, and those were at most 0.5 eV lower.", "As a test of the program alone, VASP made r²SCAN+rVV10 single points on the same structures for 1099 steps of smaller fragments without spin. Its barriers differed from our DFT code's by a mean 0.004 eV (0.6% of their mean size), and by at most 0.03."], "outcome": "The top is a saddle that was converged on DFT's forces, with a negative curvature along its mode. DFT relaxations from its two sides gave the structures before and after it. Those could stop at 0.05 eV/Å, so either may be a shelf and no true minimum.", "top_above_the_reactants_eV": {"rev-vdW-DF2": 1.78, "r²SCAN+rVV10": 1.84, "optB88-vdW": 1.84, "RPBE": 1.96, "range": "0.18 eV, 10% of their mean size (0.06 eV without RPBE)"}, "reaction_energy_eV": {"rev-vdW-DF2": 0.95, "r²SCAN+rVV10": 0.89, "optB88-vdW": 1.0, "RPBE": 1.12, "range": "0.23 eV, 23% of their mean size (0.11 eV without RPBE)", "signs": "agree"}, "rates": {"about": "By transition-state theory, at kT/h over the highest in free energy of the top and the two sides, with no tunnelling, diffusion or count of equivalent paths. Where two fragments meet, a constant is per site, and is to be multiplied by both coverages. The adsorbate's atoms vibrate harmonically on a rigid slab, with imaginary modes and those under 50 cm⁻¹ raised to that, which understates the entropy of what is loosely bound.", "°C": [200, 300, 400], "forward": {"rev-vdW-DF2_zero_point_change_to_the_top_eV": -0.06, "rev-vdW-DF2_prefactor_over_the_top_at_300_°C_per_s": "3.1e+12", "log10_rate_constant_per_s": {"rev-vdW-DF2": [-5.8, -2.6, -0.3], "r²SCAN+rVV10": [-6.5, -3.1, -0.8], "optB88-vdW": [-6.5, -3.1, -0.8], "RPBE": [-7.8, -4.2, -1.7], "range": [2.0, 1.6, 1.4], "range_without_RPBE": [0.7, 0.5, 0.5]}}, "backward": {"rev-vdW-DF2_zero_point_change_to_the_top_eV": -0.03, "rev-vdW-DF2_prefactor_over_the_top_at_300_°C_per_s": "6.5e+12", "log10_rate_constant_per_s": {"rev-vdW-DF2": [4.3, 5.8, 6.9], "r²SCAN+rVV10": [2.9, 4.7, 5.9], "optB88-vdW": [4.1, 5.6, 6.7], "RPBE": [4.2, 5.7, 6.8], "range": [1.4, 1.1, 1.0], "range_without_RPBE": [1.4, 1.1, 1.0]}}}, "in_rev-vdW-DF2": {"apart": {"BO*": "B to 1 Al and 1 Ir; O to 1 Al", "B*": "B to 2 Al and 2 Ir", "O*": "O to 2 Al and 1 Ir"}, "along_the_path": {"before": {"eV_against_the_top_on_the_structures_mesh": -1.87, "parting_B1–O2_Å": 1.32, "bonded": "B to 1 Al and 2 Ir; O to 1 Al"}, "top": {"eV_against_the_top_on_the_structures_mesh": 0.0, "parting_B1–O2_Å": 2.01, "bonded": "B to 2 Al and 2 Ir; O to 2 Al and 1 Ir"}, "after": {"eV_against_the_top_on_the_structures_mesh": -0.72, "parting_B1–O2_Å": 3.22, "bonded": "B to 2 Al and 2 Ir; O to 2 Al and 1 Ir"}}, "at_the_top": {"bonds_to_the_slab_Å": {"B1–Ir(s)": [1.96, 2.01], "B1–Al(s)": [2.5, 2.57], "O2–Al(s)": [1.86, 1.94], "O2–Ir(s)": [2.26]}, "bader_charge_e": -1.05, "bader_charges_e": {"B1": 0.33, "O2": -1.38}, "work_function_eV": {"clean": 5.22, "with_it": 5.2}, "d_band_centre_of_the_bonded_atoms_when_clean_eV": -1.69, "largest_move_of_a_slab_atom_Å": 0.2, "wavenumbers_cm-1": "335i 264 357 440 548 598", "structure_Å": "B1 0.00 0.00 1.12; O2 0.54 -1.94 1.15; Al(s) -1.84 1.39 0.00; Al(s) 1.89 -1.26 0.06; Ir(s) 0.84 1.23 -0.15; Ir(s) -1.02 -1.07 -0.23; Al(s) 0.08 -3.55 0.16"}}, "run_times": ["a search for a fragment's poses with the learned potential PET-MAD (66 atoms): 92 s on 16 vCPUs (AMD EPYC).", "a search for a step's saddles with the learned potential PET-MAD (66 atoms): 351 s on 16 vCPUs (Intel Xeon).", "rev-vdW-DF2 search for a saddle and its ends in our DFT code, with the learned potential PET-MAD choosing the steps (66 atoms): 945 s on 16 vCPUs (Intel Xeon).", "rev-vdW-DF2 relaxation of a slab in our DFT code (64 atoms): 18 s on 16 vCPUs (AMD EPYC).", "rev-vdW-DF2 single point on a slab in our DFT code, with a search for lower electronic states, 3 runs (64 to 66 atoms): 18 to 380 s each on 16 vCPUs (AMD EPYC, Intel Xeon).", "r²SCAN+rVV10 single point on a slab in our DFT code, with a search for lower electronic states, 2 runs (64 to 66 atoms): 67 to 71 s each on 16 vCPUs (AMD EPYC).", "optB88-vdW single point on a slab in our DFT code, with a search for lower electronic states, 2 runs (64 to 66 atoms): 24 to 66 s each on 16 vCPUs (AMD EPYC, Intel Xeon).", "RPBE single point on a slab in our DFT code, with a search for lower electronic states, 2 runs (64 to 66 atoms): 18 to 33 s each on 16 vCPUs (AMD EPYC, Intel Xeon).", "searches for saddles and their ends with a learned potential, and not DFT (66 atoms): 17 s on one shared H100.", "rev-vdW-DF2 force constants of an adsorbate by finite differences in our DFT code (66 atoms): 294 s on 16 vCPUs (Intel Xeon)."]}